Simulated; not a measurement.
{"formula": "KCl", "space_group": "Fm-3m", "property": "dielectric response", "method": {"name": "r²SCAN perturbation theory for the field, and r²SCAN+rVV10 finite displacements for the vibrations, at 0 K", "program": "dft", "known_error": "In our tests against measurements, in r²SCAN, electronic permittivities of main-group and closed-shell compounds were typically 4% too high (65 crystals), and static ones under 20 were 4% off (85, mostly measured at room temperature)."}, "notes": ["The indices and the reflectance, at normal incidence, hold well below the gap and above the vibrations, and the polarisability is by Clausius and Mossotti's relation.", "The listed frequencies are harmonic, at Γ and transverse, with each degenerate set given once. Stability away from Γ wasn't calculated.", "The remaining notes are on the crystal's structure and ground state.", "The gap of a halide in r²SCAN+rVV10 is typically 25 to 35% too narrow, by our tests."], "caution": "The crystal's structure or ground state is in some doubt; see the notes after the results.", "structure": {"cell": {"a": 6.235}, "sites": [["K", "4a", 0, 0, 0], ["Cl", "4b", 0.5, 0.5, 0.5]], "relaxed_in": "r²SCAN+rVV10", "starting_structure": "a measured one from the Crystallography Open Database"}, "values": {"static_permittivity": 4.5, "electronic_permittivity": 2.28, "ionic_permittivity": 2.22, "refractive_index": 1.51, "principal_refractive_indices": [1.508, 1.508, 1.508], "birefringence": 0.0, "reflectance_below_the_gap": 0.041, "electronic_polarisability_Å3_per_formula_unit": 4.32, "static_permittivity_tensor": [[4.5, 0, 0], [0, 4.5, 0], [0, 0, 4.5]], "electronic_permittivity_tensor": [[2.28, 0, 0], [0, 2.28, 0], [0, 0, 2.28]], "born_charges_e": [{"site": "K", "mean": 1.11}, {"site": "Cl", "mean": -1.11}], "infrared_active_frequencies_cm-1": [155], "permittivity_that_each_adds": [2.22], "other_optical_frequencies_cm-1": [], "highest_polar_longitudinal_frequency_cm-1": 218}, "measured": ["The measured highest infrared-active phonon that isn't an LO mode is 142 cm⁻¹, by far-infrared transmission, on a film (Fuller, thesis, 1965).", "The measured static permittivity is 4.49, at 4.2 K (quoted by Li, Journal of Physical and Chemical Reference Data, 1976).", "The measured electronic permittivity is 2.19 (quoted by Onishi and Fu, arXiv:2406.06783, 2024).", "The measured refractive index is 1.476, for light of 1,768 nm, at 293 K (quoted by Durvasula and Murarka, GACIAC HB-84-01, 1984).", "A measured frequency includes anharmonicity, which a harmonic one leaves out, and a mode that the measurement doesn't see can lie higher.", "A static permittivity can change greatly with temperature where a phonon is soft.", "An index that is measured with visible or near-infrared light lies above its long-wavelength limit, and the more so the nearer the light is to the gap.", "Measured: electronic permittivity 2.13 (NaCl structure, square of refractive index).", "Measured: electronic permittivity 2.17 (rocksalt, long-wavelength electronic).", "Measured: electronic permittivity 2.1 (NaCl type, infrared reflectivity oscillator fit).", "Measured: highest zone-centre phonon 145.4 cm⁻¹.", "Measured: refractive index 1.5 (at 10600 nm, 298 K).", "Measured: refractive index 1.48 (293 K).", "Measured: static permittivity 4.75 (sylvite, at 400 MHz).", "Measured: static permittivity 4.68 (NaCl structure).", "Measured: static permittivity 4.84 (tabulated).", "Measured: zone-centre LO phonon 205 cm⁻¹.", "Measured: zone-centre LO phonon 211 cm⁻¹.", "Measured: zone-centre LO phonon 214 cm⁻¹ (infrared reflectivity oscillator fit)."], "ground_state": {"method": "r²SCAN+rVV10", "program": "dft", "energy_above_hull_meV_per_atom": 0, "magnetic_order": "none"}, "notes_on_the_results": {"notes": ["The ions' part of the static permittivity comes from the vibration at 155 cm⁻¹, whose kinetic energy is 52% Cl and 48% K.", "The structure's symmetry forbids piezoelectricity.", "The remaining notes are on the crystal's structure and ground state.", "Learned potentials relaxed some other structures of this formula and put them higher, and DFT didn't calculate them, so one may still be lower."]}, "run_times": {"this_property": ["r²SCAN+rVV10 finite-difference Γ-point phonons with their ground state (2 atoms, 5×5×5 k-mesh): 14 s on 4 vCPUs (Intel Xeon).", "r²SCAN DFPT permittivity and Born charges with their ground state (2 atoms, 5×5×5 k-mesh, further k-points of its own for the field's response): 7 s on 4 vCPUs (AMD EPYC).", "Together these used 84 vCPU-seconds."]}}